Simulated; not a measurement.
{"formula": "Sc4As2SeS", "space_group": "P2/m", "property": "electric field gradients and quadrupole couplings", "method": {"name": "r²SCAN", "program": "dft", "known_error": "In our tests on 74 crystals, 83 quadrupole couplings of various elements lay typically 10% from the measured ones, and within 25% four times in five, though small ones can be far off."}, "notes": ["The gradients are for atoms at rest. Vzz is the tensor's principal value of largest size. A coupling is the size of eQVzz/h, for the isotope's tabulated quadrupole moment Q (Stone, IAEA, INDC(NDS)-0833, 2021). A site's number counts its element's sites in the structure's order."], "caution": "Some of these results are doubtful; see the notes after them.", "structure": {"cell": {"a": 6.629, "b": 3.825, "c": 6.632, "beta": 109.41}, "sites": [["Sc", "2m", 0.2414, 0, 0.7415], ["Sc", "2n", 0.2456, 0.5, 0.2539], ["As", "1a", 0, 0, 0], ["As", "1f", 0, 0.5, 0.5], ["Se", "1e", 0.5, 0.5, 0], ["S", "1g", 0.5, 0, 0.5]], "relaxed_in": "r²SCAN", "starting_structure": "a calculated one from the Alexandria database"}, "values": {"sites": {"Sc1": {"Vzz_1e21_V_per_m2": 0.34, "asymmetry": 0.4, "isotope": "45Sc", "quadrupole_coupling_size_MHz": 1.79, "highest_NQR_line_MHz": 0.378}, "Sc2": {"Vzz_1e21_V_per_m2": -0.36, "asymmetry": 0.55, "isotope": "45Sc", "quadrupole_coupling_size_MHz": 1.93, "highest_NQR_line_MHz": 0.401}, "As1": {"Vzz_1e21_V_per_m2": 0.39, "asymmetry": 0.29, "Vzz_axis": "at 52° to its shortest bond (to Sc)", "isotope": "75As", "quadrupole_coupling_size_MHz": 2.91, "highest_NQR_line_MHz": 1.48}, "As2": {"Vzz_1e21_V_per_m2": 0.58, "asymmetry": 0.24, "Vzz_axis": "at 53° to its shortest bond (to Sc)", "isotope": "75As", "quadrupole_coupling_size_MHz": 4.39, "highest_NQR_line_MHz": 2.21}, "Se": {"Vzz_1e21_V_per_m2": -1.3, "asymmetry": 0.7}, "S": {"Vzz_1e21_V_per_m2": -0.48, "asymmetry": 0.89, "isotope": "33S", "quadrupole_coupling_size_MHz": 0.81, "highest_NQR_line_MHz": 0.455}}}, "ground_state": {"method": "r²SCAN", "program": "dft", "energy_above_hull_meV_per_atom": 15, "magnetic_order": "none"}, "notes_on_the_results": {"notes": ["At As1, a coarser mesh of k-points changes the gradient by 7%.", "At As2, a coarser mesh of k-points changes the gradient by 9%.", "By Löwdin's projections, As1's p orbital along the axis of Vzz holds 1.40 electrons, and the two across it 1.39 each on average; As2's p orbital along the axis of Vzz holds 1.40 electrons, and the two across it 1.38 each on average. These counts move charge from anions to cations, so they compare only between sites with like neighbours, and to about 0.03 electron. In our tests an imbalance of under 0.2 electron followed the gradient poorly.", "At Sc1, Sc2, Se and S, a coarser mesh of k-points may change the gradient by up to a quarter, or by 0.04 × 10²¹ V/m² where it is small.", "Where the asymmetry is near 1, Vzz's sign and axis say little."]}, "run_times": {"this_property": ["r²SCAN single point with electric field gradients, 2 runs (8 atoms): 18 s (1,170 k-points) and 35 s (2,496 k-points) on 16 vCPUs (AMD EPYC).", "r²SCAN single point (8 atoms, 616 k-points): 14 s on 16 vCPUs (AMD EPYC).", "Together these used 18 vCPU-minutes."]}}